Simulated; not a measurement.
{"formula": "Ca2PtAlO6", "space_group": "P2_1/c", "property": "phonon spectrum", "method": {"name": "harmonic phonons by finite displacements in r²SCAN", "program": "The DFT code for the forces and phonopy 4.13 for the interpolation, with our own scripts for the force constants and sums", "known_error": "In our tests on crystals that r²SCAN makes metals without moments, the entropy at 298 K was typically 2% from the measured one and at worst 13% too low (13 crystals), the highest optical frequency at Γ, without any longitudinal shift, typically 4% and at worst 14% (14), and the zone's boundary wasn't tested."}, "notes": ["The force constants are from frozen waves at 8 distinct wavevectors, on a superlattice that is at least 10 Å across.", "The electrons are smeared by 0.15 eV, which weakens any anomaly that comes from the Fermi surface.", "The sums over the modes are given whether or not the crystal survives to each temperature, and leave out anharmonicity, thermal expansion and the electrons' part.", "The k-points can move a metal's low modes far: in our tests a denser mesh raised one by half in one metal, and made a large imaginary one real in another.", "An instability that the Fermi surface causes between the calculated wavevectors could be missed, as could a weak one to a uniform strain.", "The Debye temperature is that of a Debye spectrum with the same mean frequency, and can lie far from the usual one, which rests on the sound waves.", "The dispersion's lines are in the reciprocal axes of the conventional cell, and run from Γ up to the wave that doubles the primitive cell. A point with * is interpolated, which is least sure for the lowest branches, and can make a real mode imaginary.", "Wavevectors q are in the reciprocal axes of the conventional cell.", "The values leave out spin–orbit coupling."], "caution": "Some of these results are doubtful; see the notes after them.", "values": {"has_imaginary_modes": false, "highest_frequency_cm-1": 749, "optical_frequencies_at_gamma_cm-1": [118, 128, 168, 169, 177, 179, 181, 194, 195, 205, 209, 211, 215, 216, 223, 231, 245, 263, 280, 302, 311, 314, 316, 325, 325, 342, 356, 360, 361, 365, 368, 373, 377, 390, 423, 425, 431, 435, 436, 444, 445, 452, 454, 467, 487, 591, 594, 595, 605, 619, 621, 640, 640, 651, 654, 744, 746], "frequencies_at_zone_boundary_cm-1": {"q = (0, 0, 1/2)": [81, 81, 88, 88, 140, 140, 171, 171, 181, 181, 192, 192, 201, 201, 210, 210, 226, 226, 249, 249, 260, 260, 290, 290, 311, 311, 318, 318, 349, 349, 360, 360, 374, 374, 385, 385, 407, 407, 420, 420, 434, 434, 451, 451, 458, 458, 463, 463, 585, 585, 593, 593, 620, 620, 636, 636, 674, 674, 745, 745], "q = (1/2, 0, 0)": [95, 107, 116, 131, 135, 148, 156, 158, 159, 170, 182, 192, 207, 216, 219, 220, 228, 238, 241, 245, 246, 261, 288, 291, 291, 315, 318, 329, 330, 340, 345, 359, 384, 384, 388, 390, 398, 409, 414, 417, 422, 427, 439, 442, 442, 447, 471, 479, 567, 574, 581, 583, 638, 643, 652, 656, 668, 671, 748, 748], "q = (1/2, 0, 1/2)": [101, 101, 111, 111, 142, 142, 151, 151, 180, 180, 186, 186, 211, 211, 216, 216, 226, 226, 241, 241, 249, 249, 287, 287, 301, 301, 338, 338, 346, 346, 352, 352, 377, 377, 395, 395, 404, 404, 408, 408, 421, 421, 444, 444, 468, 468, 474, 474, 570, 570, 593, 593, 642, 642, 645, 645, 660, 660, 749, 749], "q = (0, 1/2, 1/2)": [102, 102, 119, 119, 134, 134, 155, 155, 156, 156, 195, 195, 212, 212, 220, 220, 238, 238, 247, 247, 263, 263, 288, 288, 310, 310, 329, 329, 331, 331, 364, 364, 378, 378, 382, 382, 402, 402, 419, 419, 422, 422, 445, 445, 446, 446, 466, 466, 571, 571, 580, 580, 639, 639, 651, 651, 671, 671, 748, 748], "q = (1/2, 1/2, 1/2)": [102, 102, 125, 125, 148, 148, 168, 168, 173, 173, 175, 175, 187, 187, 193, 193, 213, 213, 246, 246, 263, 263, 307, 307, 315, 315, 325, 325, 333, 333, 368, 368, 383, 383, 390, 390, 390, 390, 423, 423, 438, 438, 460, 460, 469, 469, 473, 473, 587, 587, 602, 602, 623, 623, 642, 642, 651, 651, 744, 744], "q = (0, 1/2, 0)": [102, 102, 118, 118, 138, 138, 161, 161, 170, 170, 181, 181, 207, 207, 212, 212, 221, 221, 250, 250, 270, 270, 286, 286, 310, 310, 327, 327, 343, 343, 364, 364, 378, 378, 388, 388, 397, 397, 422, 422, 437, 437, 442, 442, 450, 450, 475, 475, 571, 571, 593, 593, 636, 636, 640, 640, 663, 663, 748, 748], "q = (1/2, 1/2, 0)": [117, 117, 127, 127, 135, 135, 151, 151, 158, 158, 179, 179, 195, 195, 207, 207, 230, 230, 247, 247, 253, 253, 303, 303, 320, 320, 324, 324, 349, 349, 352, 352, 380, 380, 389, 389, 393, 393, 414, 414, 443, 443, 446, 446, 463, 463, 480, 480, 586, 586, 590, 590, 622, 622, 639, 639, 673, 673, 744, 744]}, "dispersion_cm-1": {"(ζ, 0, 0)": {"ζ = 0": [0, 0, 0, 118, 128, 168, 169, 177, 179, 181, 194, 195, 205, 209, 211, 215, 216, 223, 231, 245, 263, 280, 302, 311, 314, 316, 325, 325, 342, 356, 360, 361, 365, 368, 373, 377, 390, 423, 425, 431, 435, 436, 444, 445, 452, 454, 467, 487, 591, 594, 595, 605, 619, 621, 640, 640, 651, 654, 744, 746], "ζ = 1/4*": [64, 76, 113, 122, 132, 143, 161, 164, 168, 177, 193, 197, 200, 211, 213, 221, 225, 226, 239, 240, 243, 264, 289, 300, 303, 321, 325, 330, 345, 348, 358, 360, 370, 374, 382, 387, 394, 415, 416, 424, 428, 429, 439, 444, 447, 464, 469, 482, 577, 581, 585, 592, 629, 636, 645, 648, 661, 663, 747, 747], "ζ = 1/2": [95, 107, 116, 131, 135, 148, 156, 158, 159, 170, 182, 192, 207, 216, 219, 220, 228, 238, 241, 245, 246, 261, 288, 291, 291, 315, 318, 329, 330, 340, 345, 359, 384, 384, 388, 390, 398, 409, 414, 417, 422, 427, 439, 442, 442, 447, 471, 479, 567, 574, 581, 583, 638, 643, 652, 656, 668, 671, 748, 748]}, "(0, ζ, 0)": {"ζ = 0": [0, 0, 0, 118, 128, 168, 169, 177, 179, 181, 194, 195, 205, 209, 211, 215, 216, 223, 231, 245, 263, 280, 302, 311, 314, 316, 325, 325, 342, 356, 360, 361, 365, 368, 373, 377, 390, 423, 425, 431, 435, 436, 444, 445, 452, 454, 467, 487, 591, 594, 595, 605, 619, 621, 640, 640, 651, 654, 744, 746], "ζ = 1/4*": [54, 65, 98, 123, 130, 146, 165, 168, 176, 182, 185, 189, 192, 207, 214, 219, 221, 226, 234, 253, 258, 281, 291, 303, 304, 319, 323, 339, 341, 350, 358, 365, 367, 374, 375, 379, 407, 409, 418, 427, 434, 434, 443, 444, 449, 456, 470, 483, 578, 581, 592, 599, 630, 633, 640, 641, 656, 657, 746, 747], "ζ = 1/2": [102, 102, 118, 118, 138, 138, 161, 161, 170, 170, 181, 181, 207, 207, 212, 212, 221, 221, 250, 250, 270, 270, 286, 286, 310, 310, 327, 327, 343, 343, 364, 364, 378, 378, 388, 388, 397, 397, 422, 422, 437, 437, 442, 442, 450, 450, 475, 475, 571, 571, 593, 593, 636, 636, 640, 640, 663, 663, 748, 748]}, "(0, 0, ζ)": {"ζ = 0": [0, 0, 0, 118, 128, 168, 169, 177, 179, 181, 194, 195, 205, 209, 211, 215, 216, 223, 231, 245, 263, 280, 302, 311, 314, 316, 325, 325, 342, 356, 360, 361, 365, 368, 373, 377, 390, 423, 425, 431, 435, 436, 444, 445, 452, 454, 467, 487, 591, 594, 595, 605, 619, 621, 640, 640, 651, 654, 744, 746], "ζ = 1/4*": [42, 47, 77, 109, 118, 168, 172, 174, 177, 178, 195, 197, 203, 207, 208, 211, 220, 224, 241, 244, 260, 279, 291, 305, 308, 312, 316, 328, 347, 355, 356, 363, 372, 372, 377, 378, 397, 419, 423, 430, 431, 436, 443, 449, 453, 454, 464, 481, 588, 591, 594, 595, 620, 620, 639, 639, 663, 664, 745, 746], "ζ = 1/2": [81, 81, 88, 88, 140, 140, 171, 171, 181, 181, 192, 192, 201, 201, 210, 210, 226, 226, 249, 249, 260, 260, 290, 290, 311, 311, 318, 318, 349, 349, 360, 360, 374, 374, 385, 385, 407, 407, 420, 420, 434, 434, 451, 451, 458, 458, 463, 463, 585, 585, 593, 593, 620, 620, 636, 636, 674, 674, 745, 745]}}, "density_of_states": {"bin_width_cm-1": 40, "percent_of_modes": [0, 1, 4, 6, 10, 10, 6, 7, 8, 10, 9, 9, 0, 0, 6, 4, 7, 0, 3]}, "mean_frequency_cm-1": 363, "mean_frequency_by_element_cm-1": {"Ca": 216, "Pt": 207, "Al": 364, "O": 438}, "debye_temperature_of_the_mean_frequency_K": 696, "widest_gap_cm-1": 80, "branch_groups": [{"branches": 48, "range_cm-1": [0, 487], "kinetic_energy_percent": {"O": 51, "Ca": 25, "Al": 12, "Pt": 12}}, {"branches": 4, "range_cm-1": [567, 605], "kinetic_energy_percent": {"O": 95}}, {"branches": 6, "range_cm-1": [618, 674], "kinetic_energy_percent": {"O": 96}}, {"branches": 2, "range_cm-1": [744, 749], "kinetic_energy_percent": {"O": 97}}], "zero_point_energy_meV_per_atom": 67.5, "vibrational_free_energy_meV_per_atom": {"50 K": 67, "100 K": 66, "200 K": 59, "298 K": 44, "600 K": -36, "1000 K": -199}, "vibrational_entropy_J_per_K_mol_atoms": {"50 K": 0.7, "100 K": 3.4, "200 K": 10.9, "298 K": 17.7, "600 K": 32.7, "1000 K": 44.8}, "isochoric_heat_capacity_J_per_K_mol_atoms": {"50 K": 1.8, "100 K": 6.8, "200 K": 14.9, "298 K": 19.1, "600 K": 23.2, "1000 K": 24.3}, "isochoric_specific_heat_at_298_K_J_per_g_K": 0.478, "mean_on_site_force_constant_N_per_m": {"Ca": 124, "Pt": 728, "Al": 224, "O": 207}, "rms_displacement_along_one_axis_at_298_K_Å": {"Ca": 0.078, "Pt": 0.048, "Al": 0.061, "O": 0.075}, "rms_displacement_along_one_axis_at_0_K_Å": {"Ca": 0.047, "Pt": 0.024, "Al": 0.044, "O": 0.054}, "rms_displacement_by_axis_at_298_K_Å": {"Ca": {"a": 0.078, "b": 0.077, "c": 0.078}, "Pt": {"a": 0.048, "b": 0.048, "c": 0.047}, "Al": {"a": 0.062, "b": 0.062, "c": 0.061}, "O": {"a": 0.074, "b": 0.076, "c": 0.075}}}, "structure": {"cell": {"a": 5.312, "b": 5.4, "c": 9.214, "beta": 125.18}, "sites": [["Ca", "4e", 0.2396, 0.0474, 0.75], ["Pt", "2a", 0, 0, 0], ["Al", "2d", 0.5, 0, 0.5], ["O", "4e", 0.1688, 0.201, 0.4588], ["O", "4e", 0.2574, 0.7126, 0.4569], ["O", "4e", 0.3373, 0.0188, 0.2561]], "relaxed_in": "r²SCAN", "starting_structure": "a calculated one from the Alexandria database"}, "ground_state": {"method": "r²SCAN", "program": "dft", "energy_above_hull_meV_per_atom": 42, "magnetic_order": "none"}, "notes_on_the_results": {"notes": ["The zone's boundary is listed only where a wave doubles the cell. The softest mode there has 52% of its kinetic energy on Pt, 23% on O and 20% on Ca, and moves the atoms mostly along a.", "It's calculated as a metal, without LO–TO splitting, so if the real crystal has a gap, the top of each band of modes may be too low."]}, "run_times": {"this_property": ["r²SCAN single point, 145 runs: from 15 s (20 atoms, 192 k-points) to 65 s (40 atoms, 96 k-points) on 16 vCPUs (AMD EPYC), summing to 86 min.", "phonopy, phonon spectrum and thermal properties from given force constants (20 atoms): 2 s on 4 vCPUs (AMD EPYC).", "phonopy, phonon density of states from given force constants (20 atoms): 2 s on 4 vCPUs (AMD EPYC).", "phonopy, phonon dispersion from given force constants (20 atoms): 2 s on 4 vCPUs (AMD EPYC).", "Together these used 23 vCPU-hours."]}}